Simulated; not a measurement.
{"formula": "TaCoNiPt", "space_group": "Pmmm", "property": "altermagnetism and spin splitting", "method": {"name": "r²SCAN", "program": "dft", "known_error": "Its classing of a given order agreed with a second analysis for all 137 antiferromagnets in our tests, so it is as sure as the calculated order and structure."}, "notes": ["The values leave out spin–orbit coupling.", "The remaining notes are on the crystal's structure and ground state.", "r²SCAN puts the magnetic metals Cr, Fe and Co too low in energy beside many of their compounds, so one that has been made can seem unstable, most of all where that element is among its competing phases."], "caution": "The crystal's structure or ground state is in some doubt; see the notes after the results.", "structure": {"cell": {"a": 3.639, "b": 3.742, "c": 3.877}, "sites": [["Ta", "1a", 0, 0, 0], ["Co", "1f", 0.5, 0.5, 0], ["Ni", "1d", 0.5, 0, 0.5], ["Pt", "1g", 0, 0.5, 0.5]], "relaxed_in": "r²SCAN", "starting_structure": "a calculated one from the Alexandria database"}, "values": {"is_altermagnet": false, "largest_spin_moment_within_a_sphere_μB": 0.87}, "ground_state": {"method": "r²SCAN", "program": "dft", "energy_above_hull_meV_per_atom": 55, "magnetic_order": "antiferromagnetic"}, "notes_on_the_results": {"notes": ["In the calculated order, spins are parallel out to 3.64 Å, and opposed in all of the Co–Co pairs at 3.74 Å and in all at 3.88 Å. The real crystal's pattern can be another.", "It isn't an altermagnet, since a translation takes one spin's atoms to the other's, which makes the two spins' bands the same at every k-point. None of the orders that were searched is one.", "The remaining notes are on the crystal's structure and ground state.", "DFT often gives a metal weak moments that the real one lacks, so this one's may not be real."]}}